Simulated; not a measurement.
{"material": "amorphous SiO₂/largely crystalline HfO₂ with an oxide layer of 50% Dy and 50% Y", "family": "dipole layers between amorphous silica and largely crystalline hafnia", "design": {"dopant": "Dy", "codopant": "Y", "share": 50}, "added_cations_1e14_per_cm2": {"Dy": 3.63, "Y": 3.63}, "method": "Learned potentials made this structure. NEP89 quenched the two films, and PET-MAD relaxed them, and then, with every mass set to 25 u, melted the middle of the stack at 5000 K, held it at 3200 K for 4.5 ps, cooled it to 1400 K in 9 ps and then to 100 K, and relaxed it. r²SCAN in our DFT code at 500 eV (PAW, Γ point, dipole correction) then relaxed it for up to 12 steps, towards 0.12 eV/Å. Atoms tagged 0 stayed where the potentials put them, and those tagged 2 moved as one body. The undoped stacks' and crystalline oxides' values were calculated beforehand in our DFT code, with the same PAW files. A threshold shift is the vacuum step of a blank, which is the same stack with a layer of HfO₂, less this stack's. The learned potential is poor for open 4f shells, so it melted Y in place of Dy, and only the DFT relaxation tells the two apart. There Dy is trivalent, with its 4f electrons held in the core, so their levels are left out of the gap.", "check_against_measurements": "This method missed its check: for six elements, differences between mean shifts were 0.32 V off, where 0.25 was allowed and predicting no change gives 0.44. That supports a large change's direction, and not its size. The other quantities are unchecked. Measured with Dy alone, in other stacks: about −0.25 V from a 1 nm cap, of which an unknown share reached the interface (Van Elshocht et al., Journal of Vacuum Science and Technology B 27, 209, 2009). Measured with Y alone, in other stacks: −0.14 V for 0.1 nm of its oxide, and −0.22 V for 0.7 nm (Zheng et al., IEEE Transactions on Electron Devices, 2022).", "limits": "There is no silicon channel, gate metal or fixed charge, and the layer was put at the interface by hand. The potentials have no explicit long-range electrostatics. PET-MAD's energies favour large dipoles more than r²SCAN's do, so it probably exaggerates differences between layers. The slab's free faces can set its gap. The melt's height is fixed by an assumed volume for each oxide, which the added thickness mostly repeats.", "note": "This is one small glass. Its step scatters from glass to glass by 0.6 to 1.2 V, depending on the layer, so only the mean of many is a prediction. A state's shares are as our DFT code divides it among the atoms, and another division would give other shares.", "caution": "Some of these results are doubtful; see the notes after them.", "zero_of_the_shifts": "The blank only adds HfO₂ to HfO₂, which should shift nothing, yet its vacuum step lies 0.26 ± 0.05 V from that of the stack with no layer, for an unknown cause. So the zero of these shifts is unsure by about that much, and those from the blank were mostly more negative than the measured ones.", "threshold_shift_of_all_cells_V": {"mean": -0.301, "standard_error": 0.07, "cells": 128, "mean_from_the_stack_with_no_layer": -0.036}, "r2SCAN": {"vacuum_step_hafnia_less_silica_eV": -1.386, "slab_gap_eV": 4.138, "highest_filled_state_shares": {"O": 0.94, "Si": 0.0, "Hf": 0.05, "Dy": 0.0, "Y": 0.01}, "lowest_empty_state_shares": {"O": 0.46, "Si": 0.0, "Hf": 0.52, "Dy": 0.01, "Y": 0.0}, "threshold_shift_V": -0.037, "largest_force_left_eV_per_angstrom": 0.067, "dopants": {"Dy": {"effective_coordination_number": 5.52, "oxygen_bond_angstrom": 2.274, "share_of_its_oxygens_on_Si": 0.4, "share_of_its_oxygens_on_Hf": 0.6}, "Y": {"effective_coordination_number": 6.08, "oxygen_bond_angstrom": 2.326, "share_of_its_oxygens_on_Si": 0.43, "share_of_its_oxygens_on_Hf": 0.67}}, "Si_O_Si_bridges": 42, "oxygens_on_one_Si": 12, "O_O_bonds": 0}, "structure_from_the_learned_potentials": {"cell_angstrom": [10.5, 10.5, 29.0], "elements": "O O Si O O O O O O Si Si O Si Si Si O O O Si O O O Si O O O Si Si O O Si O O O Si O Si O O Si O O O O O Si O Si O Si Si O O Si Si Si O O O O O Si O O O O Si Si O O O O Hf Hf O Hf O O Hf O Hf O O Hf Hf O Hf O Hf O O O O O O Hf O O O O O Hf O Hf O O Hf Hf O O Hf O O O O O O O O O Hf O O O O Hf O O Hf Hf Hf O O Hf O Hf Hf O O O O O Hf O O O Dy O O O Y O O Y Y Dy O Dy O Dy O O O Y", "tags": "10000100011111010100010000011110100100011101110110011100100100010010101011121212111122212122221111112211112121212221212212112212111122222222112211111111111111111111", "positions_angstrom": [[5.538, 4.554, 10.19], [2.27, 1.735, 8.396], [4.449, 5.534, 6.199], [8.019, 7.15, 5.206], [8.524, 3.012, 6.431], [10.116, 6.753, 10.463], [5.318, 6.712, 5.458], [0.569, 9.319, 8.646], [6.514, 10.289, 7.696], [2.675, 0.688, 9.654], [2.161, 6.325, 12.541], [5.844, 8.614, 9.74], [9.451, 1.166, 13.95], [10.453, 0.66, 11.324], [6.81, 8.898, 8.514], [9.737, 2.49, 14.793], [5.598, 1.404, 5.833], [8.324, 9.032, 9.121], [6.651, 0.181, 6.098], [6.735, 7.722, 7.404], [9.37, 0.597, 7.85], [0.146, 1.16, 12.859], [8.494, 4.187, 7.543], [1.124, 5.967, 8.322], [9.398, 8.479, 6.897], [2.342, 7.92, 7.175], [1.857, 1.486, 6.808], [9.618, 3.446, 10.175], [3.787, 0.862, 10.885], [6.418, 2.444, 11.264], [6.747, 1.234, 12.248], [7.057, 4.287, 8.244], [1.878, 6.421, 15.831], [2.818, 5.676, 6.105], [5.484, 4.293, 8.588], [9.712, 9.766, 11.411], [4.62, 2.615, 6.331], [8.17, 0.663, 5.661], [8.886, 5.684, 7.127], [6.214, 8.996, 11.259], [10.181, 5.09, 15.227], [7.075, 7.874, 12.009], [1.88, 10.378, 6.577], [3.624, 6.727, 13.141], [9.622, 1.905, 10.626], [0.823, 5.827, 9.969], [4.791, 5.529, 7.794], [1.316, 5.101, 15.061], [3.105, 10.397, 13.556], [1.972, 9.331, 7.81], [1.638, 6.504, 6.855], [8.318, 4.158, 10.969], [5.358, 0.945, 13.11], [6.662, 4.036, 11.255], [9.27, 1.555, 6.527], [6.573, 7.714, 5.784], [2.147, 6.099, 10.926], [0.367, 1.914, 6.25], [4.869, 4.063, 5.599], [6.974, 10.425, 11.356], [4.868, 2.918, 7.933], [9.285, 6.987, 6.245], [3.149, 9.836, 8.802], [6.508, 4.724, 12.697], [9.59, 3.572, 8.571], [6.321, 9.27, 5.312], [4.098, 0.11, 12.326], [9.541, 9.507, 8.153], [1.364, 0.573, 10.564], [3.066, 2.214, 6.011], [0.451, 4.291, 10.508], [0.346, 6.641, 5.853], [3.727, 8.027, 19.601], [5.896, 4.198, 16.471], [10.356, 1.061, 20.174], [3.04, 0.834, 22.257], [4.33, 7.432, 17.891], [8.29, 9.926, 21.778], [5.242, 0.204, 18.884], [6.539, 7.521, 23.791], [7.706, 7.931, 19.655], [9.313, 3.186, 19.333], [9.171, 5.187, 17.566], [8.237, 4.906, 19.297], [10.04, 6.082, 22.268], [3.036, 4.708, 23.742], [8.293, 3.417, 23.364], [2.856, 9.783, 16.239], [4.791, 8.669, 23.362], [4.88, 8.454, 14.948], [1.291, 7.198, 21.976], [4.789, 1.952, 21.971], [4.79, 7.2, 21.973], [3.038, 9.958, 23.725], [4.131, 4.652, 17.525], [8.596, 1.122, 19.269], [8.688, 1.277, 17.332], [7.369, 7.027, 17.948], [6.645, 1.136, 19.971], [5.832, 8.817, 19.55], [10.038, 7.52, 23.791], [3.04, 6.081, 22.268], [1.136, 4.383, 18.391], [2.948, 3.089, 17.33], [3.445, 10.151, 19.596], [9.475, 6.512, 19.864], [6.539, 6.084, 22.265], [1.062, 2.92, 19.776], [10.044, 2.267, 23.784], [3.828, 1.223, 17.629], [8.29, 8.672, 23.363], [8.389, 6.414, 13.898], [8.295, 4.676, 21.785], [1.294, 1.952, 21.966], [1.286, 9.924, 21.778], [6.592, 4.002, 18.374], [6.542, 9.964, 23.734], [8.471, 9.561, 18.769], [4.796, 9.925, 21.779], [10.045, 4.71, 23.742], [9.016, 9.653, 16.637], [3.04, 2.264, 23.791], [6.623, 6.048, 20.201], [9.867, 7.683, 16.699], [4.786, 4.674, 21.785], [4.79, 3.417, 23.366], [1.281, 1.868, 18.037], [6.541, 4.711, 23.736], [5.795, 8.017, 16.683], [8.468, 6.429, 15.98], [2.031, 10.304, 17.94], [0.314, 10.063, 17.139], [8.289, 7.201, 21.974], [10.042, 0.833, 22.258], [6.54, 2.27, 23.787], [1.29, 8.668, 23.362], [6.54, 0.835, 22.259], [3.043, 7.518, 23.794], [10.04, 9.962, 23.733], [8.292, 1.952, 21.971], [5.84, 10.089, 17.067], [7.717, 4.124, 15.621], [1.293, 3.416, 23.364], [1.29, 4.672, 21.783], [9.231, 10.292, 14.716], [4.767, 9.152, 11.987], [9.467, 7.821, 12.171], [1.902, 8.34, 18.741], [1.742, 3.69, 15.808], [3.19, 6.191, 20.174], [5.852, 6.798, 13.543], [6.056, 6.11, 15.719], [4.684, 2.761, 15.808], [9.97, 3.217, 16.827], [0.71, 6.583, 18.056], [2.637, 8.287, 14.63], [7.992, 1.651, 13.205], [4.702, 4.655, 19.6], [1.661, 5.03, 13.454], [4.502, 0.512, 15.465], [7.61, 8.337, 15.758], [3.074, 3.046, 19.604], [1.151, 7.551, 12.995], [8.65, 4.206, 13.702]]}, "structure_after_r2SCAN": {"cell_angstrom": [10.5, 10.5, 29.0], "elements": "O O Si O O O O O O Si Si O Si Si Si O O O Si O O O Si O O O Si Si O O Si O O O Si O Si O O Si O O O O O Si O Si O Si Si O O Si Si Si O O O O O Si O O O O Si Si O O O O Hf Hf O Hf O O Hf O Hf O O Hf Hf O Hf O Hf O O O O O O Hf O O O O O Hf O Hf O O Hf Hf O O Hf O O O O O O O O O Hf O O O O Hf O O Hf Hf Hf O O Hf O Hf Hf O O O O O Hf O O O Dy O O O Y O O Y Y Dy O Dy O Dy O O O Y", "tags": "10000100011111010100010000011110100100011101110110011100100100010010101011121212111122212122221111112211112121212221212212112212111122222222112211111111111111111111", "positions_angstrom": [[5.533, 4.664, 10.164], [2.27, 1.735, 8.396], [4.449, 5.534, 6.199], [8.019, 7.15, 5.206], [8.524, 3.012, 6.431], [10.112, 6.811, 10.427], [5.318, 6.712, 5.458], [0.569, 9.319, 8.646], [6.514, 10.289, 7.696], [2.705, 0.705, 9.633], [2.184, 6.511, 12.444], [5.82, 8.66, 9.724], [9.463, 1.378, 13.852], [10.503, 0.733, 11.303], [6.81, 8.898, 8.514], [9.763, 2.734, 14.633], [5.598, 1.404, 5.833], [8.323, 9.022, 9.118], [6.651, 0.181, 6.098], [6.735, 7.722, 7.404], [9.37, 0.597, 7.85], [0.208, 1.222, 12.837], [8.494, 4.187, 7.543], [1.124, 5.967, 8.322], [9.398, 8.479, 6.897], [2.342, 7.92, 7.175], [1.857, 1.486, 6.808], [9.65, 3.521, 10.173], [3.854, 0.965, 10.795], [6.425, 2.568, 11.15], [6.785, 1.373, 12.136], [7.057, 4.287, 8.244], [1.887, 6.649, 15.693], [2.818, 5.676, 6.105], [5.484, 4.293, 8.588], [9.694, 9.881, 11.346], [4.62, 2.615, 6.331], [8.17, 0.663, 5.661], [8.886, 5.684, 7.127], [6.234, 9.127, 11.206], [10.186, 5.341, 15.116], [7.11, 8.025, 11.953], [1.88, 10.378, 6.577], [3.64, 6.893, 13.056], [9.693, 1.989, 10.622], [0.833, 5.897, 9.952], [4.791, 5.529, 7.794], [1.314, 5.327, 14.937], [3.134, 10.591, 13.464], [1.972, 9.331, 7.81], [1.638, 6.504, 6.855], [8.344, 4.251, 10.948], [5.415, 1.093, 13.025], [6.674, 4.158, 11.21], [9.27, 1.555, 6.527], [6.573, 7.714, 5.784], [2.175, 6.238, 10.841], [0.367, 1.914, 6.25], [4.869, 4.063, 5.599], [6.983, 10.562, 11.238], [4.868, 2.918, 7.933], [9.285, 6.987, 6.245], [3.149, 9.836, 8.802], [6.522, 4.862, 12.644], [9.59, 3.572, 8.571], [6.321, 9.27, 5.312], [4.149, 0.26, 12.254], [9.541, 9.507, 8.153], [1.422, 0.578, 10.577], [3.066, 2.214, 6.011], [0.476, 4.37, 10.501], [0.346, 6.641, 5.853], [3.699, 8.335, 19.442], [5.911, 4.416, 16.328], [10.279, 1.386, 19.995], [2.952, 1.207, 22.066], [4.425, 7.555, 17.855], [8.202, 10.299, 21.587], [5.19, 0.501, 18.734], [6.451, 7.894, 23.6], [7.693, 8.275, 19.542], [9.26, 3.515, 19.17], [9.168, 5.503, 17.451], [8.187, 5.249, 19.158], [9.952, 6.454, 22.077], [2.948, 5.08, 23.551], [8.206, 3.79, 23.173], [2.863, 10.011, 16.101], [4.704, 9.042, 23.171], [4.861, 8.627, 14.848], [1.204, 7.571, 21.785], [4.701, 2.325, 21.78], [4.703, 7.573, 21.782], [2.95, 10.331, 23.534], [4.116, 4.904, 17.291], [8.518, 1.473, 19.106], [8.625, 1.595, 17.179], [7.403, 7.348, 17.841], [6.561, 1.479, 19.794], [5.81, 9.15, 19.415], [9.951, 7.893, 23.6], [2.952, 6.454, 22.077], [1.097, 4.667, 18.201], [2.933, 3.345, 17.181], [3.39, 10.438, 19.417], [9.446, 6.836, 19.749], [6.451, 6.457, 22.074], [1.014, 3.225, 19.589], [9.956, 2.64, 23.594], [3.794, 1.483, 17.455], [8.202, 9.044, 23.172], [8.387, 6.611, 13.787], [8.207, 5.049, 21.594], [1.206, 2.324, 21.775], [1.198, 10.296, 21.587], [6.559, 4.328, 18.244], [6.454, 10.336, 23.543], [8.44, 9.897, 18.636], [4.708, 10.297, 21.588], [9.957, 5.083, 23.551], [8.976, 9.904, 16.529], [2.952, 2.637, 23.6], [6.551, 6.403, 20.028], [9.866, 7.964, 16.542], [4.698, 5.047, 21.594], [4.702, 3.79, 23.175], [1.254, 2.149, 17.888], [6.453, 5.083, 23.545], [5.801, 8.264, 16.575], [8.472, 6.684, 15.854], [1.993, 10.579, 17.751], [0.281, 10.372, 16.942], [8.201, 7.573, 21.783], [9.954, 1.205, 22.067], [6.452, 2.643, 23.596], [1.202, 9.04, 23.172], [6.452, 1.208, 22.068], [2.955, 7.891, 23.603], [9.952, 10.334, 23.542], [8.204, 2.324, 21.78], [5.808, 10.331, 16.936], [7.77, 4.342, 15.543], [1.205, 3.789, 23.173], [1.202, 5.045, 21.592], [9.131, 10.545, 14.635], [4.808, 9.288, 11.969], [9.48, 7.936, 12.101], [1.913, 8.617, 18.5], [1.736, 3.912, 15.658], [3.065, 6.534, 20.001], [5.856, 6.99, 13.464], [6.108, 6.337, 15.621], [4.745, 2.968, 15.647], [9.911, 3.502, 16.68], [0.69, 6.853, 17.909], [2.649, 8.499, 14.514], [8.036, 1.843, 13.051], [4.634, 5.09, 19.373], [1.636, 5.227, 13.33], [4.502, 0.746, 15.328], [7.583, 8.575, 15.62], [3.049, 3.388, 19.41], [1.181, 7.749, 12.873], [8.658, 4.422, 13.594]]}, "notes_on_the_results": {"known_limit": "Where our DFT code holds a lanthanide's 4f shell in the core, it uses pslibrary's PAW files with an added f projector. That projector was set by agreement with VASP, so a repeat in VASP isn't wholly independent. "}, "run_times": ["melt and quench of 2 cells with the learned potential PET-MAD, 64 runs (164 atoms): 2,441 to 5,552 s each on 4 vCPUs (AMD EPYC, Intel Xeon).", "r²SCAN relaxation in our DFT code, 128 runs (164 atoms): 108 to 2,228 s each on 16 vCPUs (AMD EPYC, Intel Xeon).", "HSE06 single point in our DFT code, 4 runs (164 atoms): 458 to 1,429 s each on 16 vCPUs (AMD EPYC, Intel Xeon)."]}